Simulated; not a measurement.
{"formula": "Pb(HF2)2", "space_group": "Fddd", "property": "relaxed structure and formation energy", "method": {"name": "r²SCAN", "program": "dft", "known_error": "On oxides and halides in our tests, it missed measured formation enthalpies by 0.07 eV per atom and volumes by 1% on average. Its competing phases and elements may have used any of our builds. Put on one zero, their energies agreed within 0.13 meV per atom in nine of ten, but about one magnetic run in fifty ended in another state."}, "notes": ["A learned potential took the relaxation's first steps, and DFT finished it. No distortion of lower symmetry was looked for, except any that an order of spins or orbitals brings, so the crystal may be unstable against one.", "The values with spin–orbit coupling rest on a further run, with no atom moved. All the others leave it out. In our tests on four compounds of Pb, formation energies lay 0.12 eV per atom below measured enthalpies on average without the coupling, and 0.03 below with it.", "The hull is built from a list of measured and predicted phases of these elements, in the same method. Most of those were relaxed by a learned potential and then loosely by DFT, which in a few left the potential's cell as it was.", "Without spin–orbit coupling, which lowers free atoms of Tl, Pb, Bi and Po, the cohesive energy is too high.", "The formation energy leaves out zero-point energy, which matters with so much hydrogen.", "The formation energy is relative to fcc Pb, H₂ molecules and F₂ molecules.", "Our list of phases has no other structure of this formula, so none was compared.", "Without spin–orbit coupling, the gap in r²SCAN of a halide of Tl or Pb is typically about 10% too narrow.", "With spin–orbit coupling a gap in r²SCAN is usually too narrow, so it needn't be nearer the real one than the gap without."], "structure": {"origin_choice": 2, "cell": {"a": 5.745, "b": 10.953, "c": 11.526}, "sites": [["Pb", "8a", 0.125, 0.125, 0.125], ["H", "16g", 0.125, 0.125, 0.5017], ["F", "32h", 0.0269, 0.3084, 0.9965]], "relaxed_in": "r²SCAN", "before_relaxation": {"source": "a calculated one, made by putting other elements into a structure from the Materials Project or the Crystallography Open Database and relaxing it with the learned potential PET-OMat", "space_group": "Fddd", "origin_choice": 2, "cell": {"a": 5.82, "b": 10.991, "c": 11.916}, "sites": [["Pb", "8a", 0.125, 0.125, 0.125], ["H", "16g", 0.125, 0.125, 0.5001], ["F", "32h", 0.0322, 0.3115, 0.9983]]}}, "values": {"formation_energy_eV_per_atom": -2.064, "energy_above_hull_meV_per_atom": 0, "cohesive_energy_eV_per_atom": 3.64, "band_gap_eV": 5.81, "gap_is_direct": false, "least_direct_gap_eV": 5.97, "density_g_per_cm3": 5.22, "volume_Å3_per_atom": 12.95, "magnetic_order": "none", "formation_energy_with_spin_orbit_eV_per_atom": -2.006, "band_gap_with_spin_orbit_eV": 5.19, "least_direct_gap_with_spin_orbit_eV": 5.29, "dimensions_of_bonding": 3, "is_polar": false, "nearest_neighbours_Å": {"H–F": 1.14, "Pb–F": 2.55}, "neighbours": {"Pb": "8 F (4 at 2.55 and 4 at 2.56 Å) [PbF₈ square antiprism]", "H": "2 F at 1.14 Å (178° apart)", "F": "1 H at 1.14 Å and 2 Pb at 2.55 and 2.56 Å (Pb–F–Pb 112°)"}, "lowest_mixture_of_other_formulas": [{"formula": "PbHF3", "space_group": "P2_1/m", "share_of_atoms": 0.714, "formation_energy_eV_per_atom": -2.226, "structure_is_from": "OQMD"}, {"formula": "HF", "space_group": "Cmc2_1", "share_of_atoms": 0.286, "formation_energy_eV_per_atom": -1.647, "structure_is_from": "our own calculations"}], "energy_above_that_mixture_meV_per_atom": -3}, "notes_on_the_results": {"notes": ["Through its 8 F, Pb shares edges with 4 Pb.", "The relaxed crystal is itself among the listed phases, one from OQMD.", "No moments survive from a start with parallel spins.", "The band gap is indirect, from Γ to a point near k = (0.51, 0, 0.53). The least direct gap lies at Γ. Here k is in the reciprocal axes of the conventional cell."]}, "run_times": {"relaxation_and_ground_state": ["The learned potential PET-MAD, first guess at the structure, which DFT may not use (14 atoms): 10 s on 4 vCPUs (Intel Xeon).", "r²SCAN single point, 2 runs (14 atoms): 6 s (32 k-points) and 14 s (48 k-points, spin-polarised) on 4 vCPUs (Intel Xeon).", "r²SCAN relaxation (14 atoms, 48 k-points, 8 steps): 17 s on 4 vCPUs (Intel Xeon).", "r²SCAN relaxation (14 atoms, 240 k-points, 2 steps): 7 s on 16 vCPUs (Intel Xeon).", "r²SCAN single point with band energies (14 atoms, 4×4×4 k-mesh, bands at 89 k-points): 5 s on 16 vCPUs (AMD EPYC).", "r²SCAN single point with band energies, 2 runs (14 atoms, 4×4×4 k-mesh): 5 s (bands at 14 k-points) and 16 s (bands at 10 k-points) on 4 vCPUs (Intel Xeon).", "r²SCAN+SOC single point with band energies, 2 runs (14 atoms, 32 k-points): 6 s (bands at 11 k-points) and 8 s (with a search for the band edges over many further k-points) on 16 vCPUs (AMD EPYC).", "Together these used 11 vCPU-minutes."]}}